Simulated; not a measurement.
{"formula": "Mg2VNi9", "space_group": "P4/mmm", "property": "plasma frequency and Fermi velocity", "method": {"name": "r²SCAN", "program": "The DFT code and BoltzTraP2 26.3.1", "known_error": "In our tests on 28 metals, its plasma frequencies missed the measured ones by 13% in the median and were mostly too high, most of all in the magnets Fe and FeSn, at 1.7 and 2.6 times the measured."}, "notes": ["BoltzTraP2 interpolated the bands from 355 irreducible k-points. The sums over the Fermi surface are at 300 K, without spin–orbit coupling. The plasma frequency is Drude's, unscreened. All electrons are taken to have one mean free path λ, which isn't calculated. Correlations that make electrons heavier are left out.", "These are the figures of the magnetic order that is given, and can change much with that order.", "The remaining notes are on the crystal's structure and ground state.", "r²SCAN can give a metal moments that are too large, or that the real one lacks, and can choose the wrong order."], "caution": "The crystal's structure or ground state is in some doubt; see the notes after the results.", "structure": {"cell": {"a": 3.57, "c": 10.73}, "sites": [["Mg", "2g", 0, 0, 0.3305], ["V", "1a", 0, 0, 0], ["Ni", "1c", 0.5, 0.5, 0], ["Ni", "2e", 0, 0.5, 0.5], ["Ni", "2h", 0.5, 0.5, 0.3297], ["Ni", "4i", 0, 0.5, 0.1568]], "relaxed_in": "r²SCAN", "starting_structure": "a calculated one, made by putting other elements into a structure from the Materials Project or the Crystallography Open Database and relaxing it with the learned potential PET-OMat"}, "values": {"plasma_frequency_eV": 2.92, "rms_fermi_velocity_1e5_m_per_s": 2.71, "resistivity_times_mean_free_path_1e-16_ohm_m2": 18.7, "lowest_plasma_frequency_eV": 2.3, "highest_plasma_frequency_eV": 3.19, "resistivity_times_mean_free_path_along_best_axis_1e-16_ohm_m2": 15.8, "resistivity_times_mean_free_path_along_worst_axis_1e-16_ohm_m2": 29.9, "spin_polarisation_of_current_percent": -3}, "ground_state": {"method": "r²SCAN", "program": "dft", "energy_above_hull_meV_per_atom": 39, "magnetic_order": "ferromagnetic", "kind_of_order_is_decided_in_this_method": false}, "notes_on_the_results": {"notes": ["The plasma frequency is 3.19 eV in the ab plane and 2.30 along c, with a root mean square of 2.92.", "The resistivity times λ is 15.8 × 10⁻¹⁶ Ω m² in the ab plane and 29.9 along c, with a harmonic mean of 18.7.", "The mean plasma frequency is 2.04 eV for the majority spin and 2.09 eV for the minority spin, which add in squares. In these sums the two spins have 0.09 and 0.42 states per eV and atom, with root-mean-square velocities of 4.59 and 2.13 × 10⁵ m/s. With one relaxation time, the current's spin polarisation is 3%, in favour of the minority spin.", "The remaining notes are on the crystal's structure and ground state.", "The magnetic order is undecided, since the lowest states are too close to rank with confidence."]}, "run_times": {"this_property": ["r²SCAN single point with band energies, 5 runs (12 atoms, 784 k-points, spin-polarised): from 16 s (bands at 60 k-points) to 42 s (bands at 320 k-points) on 16 vCPUs (AMD EPYC), summing to 2.6 min.", "BoltzTraP2, band interpolation and Boltzmann transport, 3 runs (12 atoms): from 7 s (21 bands, 60 irreducible k-points) to 11 s (24 bands, 355 irreducible k-points) on 4 vCPUs (AMD EPYC), summing to 27 s.", "Together these used 43 vCPU-minutes."]}}